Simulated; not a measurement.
{"formula": "PdNF", "space_group": "P-1", "property": "surface energy and work function", "of": {"face": "(1 0 0)", "termination": "F, with Pd at 0.61 Å beneath it as cut"}, "method": {"name": "r²SCAN+rVV10 on a slab", "program": "dft", "known_error": "In our r²SCAN tests, work functions were 0.2 eV too low on average and up to 0.7 (37 faces of 16 crystals), and five elements' mean surface energies within 21% of measurement; compounds' are untested."}, "notes": ["The surface stress is rough: in our test on one face of a metal, it went from 0.8 to 1.9 N/m with the mesh and the thickness.", "The cut breaks 7.2 Pd–F (2.21 Å) bonds per nm², for the two new faces together.", "The slab is bare and stoichiometric. A learned potential (PET-OMat) chose its cut and starting positions, from which r²SCAN+rVV10 relaxed it. A reconstruction may have been missed, and no other thickness was tried."], "structure": {"cell": {"a": 3.085, "b": 5.086, "c": 5.495, "alpha": 83.25, "beta": 75.62, "gamma": 78.21}, "sites": [["Pd", "2i", 0.2125, 0.2888, 0.099], ["N", "2i", 0.0389, 0.4538, 0.4086], ["F", "2i", 0.419, 0.1053, 0.7792]], "relaxed_in": "r²SCAN+rVV10", "starting_structure": "a calculated one from the Alexandria database", "slab": {"atoms": 30, "thickness_A": 14.7, "surface_cell": {"a": 5.09, "b": 5.5, "gamma": 83.3}}}, "values": {"surface_energy_J_per_m2": 0.6, "work_function_eV": 5.54, "tensile_surface_stress_averaged_over_directions_N_per_m": 0.2, "outer_atoms_move_out_from_slab_middle_A": {"F": -0.43}}, "ground_state": {"method": "r²SCAN+rVV10", "program": "dft", "energy_above_hull_meV_per_atom": 111, "magnetic_order": "none"}, "run_times": {"this_property": ["The learned potential PET-OMat, first guess at the structure, which DFT may not use (6 atoms): 12 s on 4 vCPUs (AMD EPYC).", "The learned potential PET-OMat, screening and relaxations of candidate slabs, 3 runs (at most 112 atoms): from 63 s (1 face) to 5.1 min (15 faces) on 16 vCPUs (AMD EPYC), summing to 7.7 min.", "r²SCAN+rVV10 relaxation in a fixed cell, 3 runs (30 atoms, cell with vacuum): from 76 s to 3.2 min (both of those: 56 k-points, 7 steps) on 16 vCPUs (Intel Xeon), summing to 6.3 min.", "r²SCAN+rVV10 single point, 6 runs: from 24 s (6 atoms, 2,640 k-points) to 1.7 min (30 atoms, 110 k-points, cell with vacuum) on 16 vCPUs (Intel Xeon), summing to 5.5 min.", "Together these used 5.2 vCPU-hours.", "These runs were for 3 cuts of its faces together."]}}